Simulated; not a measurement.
{"formula": "BiF3", "space_group": "Pnma", "property": "orbital make-up of the electronic states", "method": {"name": "r²SCAN, with Löwdin's projections of the states", "program": "our DFT code", "known_error": "In our tests on 61 crystals, our DFT code and VASP agreed within 0.05 eV on a centre and 1 point on a share nine times in ten, but another choice of orbitals often changes a share by 10 to 60% of itself, and typically moves a centre by 0.1 eV, or by 0.3 for an early metal's d and 0.7 for a metal's p."}, "notes": ["Our DFT code projects the states on free atoms' orbitals, made orthogonal by Löwdin's method, and our own script averages over energy, so counts and shares are approximate.", "A shell's centre is the mean energy of the middle 80% of its filled states, over all its element's atoms, and its marks are the means around their 10% and 90% points. Its count includes its share of the bonds, so a formally empty shell has one too.", "What a shell has below the lowest energy that is counted, as in the 2s bands of N, O and F, is left out, so its count can be short.", "Energies are from the valence-band top, and states are counted down to −12 eV, or −17 for Bi 6s. A shell may have gaps between its marks, so its centre is a mean and needn't be a level. Weight in a distant band can pull a mark far out, and the centre too.", "The shares of the highest filled and the lowest empty state are means over any states that are degenerate with them. Those within 0.3 eV can differ, since a flatter band nearby can outweigh that state.", "The rest of the states lies in shells that aren't named, such as most elements' outer s, or in no orbital, as between the atoms.", "These states are calculated without spin–orbit coupling, which would split Bi 6p.", "The remaining notes are on the crystal's structure and ground state.", "A crystal with this formula and space group has been made, but this one began from another, predicted structure, and needn't have the same arrangement of atoms.", "Without spin–orbit coupling, the gap in r²SCAN of a compound of Pb, Bi or Po can be far wider than the real one, as it is in PbTe and Bi₂Te₃.", "With spin–orbit coupling a gap in r²SCAN is usually too narrow, so it needn't be nearer the real one than the gap without."], "structure": {"cell": {"a": 7.277, "b": 4.09, "c": 7.132}, "sites": [["Bi", "4c", 0.2239, 0.25, 0.1049], ["F", "4c", 0.0589, 0.25, 0.3695], ["F", "4c", 0.2084, 0.25, 0.7607], ["F", "4c", 0.4058, 0.25, 0.4685]], "relaxed_in": "r²SCAN", "starting_structure": "a calculated one from the Open Quantum Materials Database"}, "values": {"filled_shells": {"Bi 6s": {"electrons_per_atom": 1.9, "centre_eV": -6.9, "lower_mark_eV": -8.9, "upper_mark_eV": -0.3}, "Bi 6p": {"electrons_per_atom": 0.9, "centre_eV": -3.7, "lower_mark_eV": -4.5, "upper_mark_eV": -2.2}, "F 2p": {"electrons_per_atom": 5.6, "centre_eV": -2.32, "lower_mark_eV": -4.3, "upper_mark_eV": -0.9}}, "shares_within_0.3_eV_of_the_valence_band_top_percent": {"F 2p": 73, "Bi 6s": 24, "Bi 6p": 2, "the rest": 1}, "shares_within_0.3_eV_of_the_conduction_band_bottom_percent": {"Bi 6p": 75, "F 2p": 12, "Bi 6s": 1, "the rest": 11}, "shares_of_the_highest_filled_state_percent": {"F 2p": 72, "Bi 6s": 26, "Bi 6p": 2, "the rest": 1}, "shares_of_the_lowest_empty_state_percent": {"Bi 6p": 74, "F 2p": 13, "the rest": 13}}, "ground_state": {"method": "r²SCAN", "program": "our DFT code", "energy_above_hull_meV_per_atom": 21, "magnetic_order": "none"}, "notes_on_the_results": {"notes": ["The remaining notes are on the crystal's structure and ground state.", "The crystal lies 21 meV per atom above another structure of this formula, in space group Pnma too but with its atoms arranged differently."]}, "run_times": {"this_property": ["Our DFT code, r²SCAN single point with density of states (16 atoms, 96 k-points, 896-point k-mesh for the density of states): 18 s on 16 vCPUs (AMD EPYC)."]}}